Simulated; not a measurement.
{"formula": "Hf3Si2", "space_group": "P4/mbm", "property": "relaxed structure and ground state", "method": {"name": "r²SCAN", "program": "dft", "spin_orbit_shift_from": {"band gap": "r²SCAN+SOC", "formation energy": "r²SCAN+SOC"}, "in_general": "The crystal is relaxed with density functional theory in a plane-wave PAW code, using r²SCAN, a meta-GGA functional, with spin. DFT starts from a learned potential's guess (PET-MAD or PET-OMat) where that lies near the starting structure, and from the starting structure too where the guess goes far. A few collinear magnetic orders are tried wherever a moment survives, and the relaxation keeps the starting symmetry unless such an order lowers it. All this is at 0 K, for perfectly ordered crystals, without zero-point energy, spin–orbit coupling, a Hubbard U or long-range dispersion forces.", "caveats": ["In tests, the formation energies of hafnium's oxides and nitrides differed by up to 0.07 eV per atom between programs that used the same functional."]}, "structure": {"cell": {"a": 7.001, "c": 3.658}, "sites": [["Hf", "2a", 0, 0, 0], ["Hf", "4h", 0.1732, 0.6732, 0.5], ["Si", "4g", 0.3764, 0.8764, 0]], "relaxed_in": "r²SCAN", "starting_structure": "a calculated one from the Materials Project", "before_relaxation": {"space_group": "P4/mbm", "cell": {"a": 6.99, "c": 3.663}, "sites": [["Hf", "2a", 0, 0, 0], ["Hf", "4h", 0.1732, 0.6732, 0.5], ["Si", "4g", 0.3764, 0.8764, 0]]}}, "values": {"volume_Å3_per_atom": 17.93, "density_g_per_cm3": 10.96, "formation_energy_eV_per_atom": -0.843, "cohesive_energy_eV_per_atom": 6.53, "band_gap_eV": 0.0, "formation_energy_with_spin_orbit_eV_per_atom": -0.846, "band_gap_with_spin_orbit_eV": 0.0, "magnetic_order": "none"}, "notes_on_the_results": {"notes": ["Relaxed Hf₃Si₂: space group P4/mbm, 10 atoms in the primitive cell, 17.93 Å³ per atom, 10.96 g/cm³", "Neighbours: Hf1 has 4 Si at 2.77 Å and 10 Hf (8 at 3.17 and 2 at 3.66 Å). Hf2 has 6 Si (2 at 2.72 and 4 at 2.79 Å) and 11 Hf (4 at 3.17, 1 at 3.43 and 6 at 3.66 Å). Si has 1 Si at 2.45 Å and 8 Hf (2 at 2.72, 2 at 2.77 and 4 at 2.79 Å).", "Formation energy: −0.843 eV per atom, from hcp Hf (space group P6_3/mmc) and Si (space group Fd-3m).", "Cohesive energy: 6.53 eV per atom, from free atoms. The elements' own are Hf 6.36, Si 4.67. The calculated values leave out spin–orbit coupling, which lowers the cohesive energy of this crystal by 0.21 eV per atom, to 6.32. That estimate combines the change in its formation energy with those in the elements' own cohesive energies.", "Magnetism: no moments. No lower state came from starting with parallel or opposed spins. The first, coarse run had moments, which died in the relaxation.", "Band gap (r²SCAN): none, so it is a metal. The density of states at the Fermi level, averaged over about 0.1 eV, is 0.64 per eV per atom.", "In r²SCAN it is a metal with spin–orbit coupling and without it. The coupling hardly changes the density of states at the Fermi level.", "In r²SCAN the coupling lowers the formation energy by 0.003 eV per atom, to −0.846."]}, "run_times": {"this_calculation": ["r²SCAN single point, 8 runs: from 6 s (10 atoms, 180 k-points, light settings) to 39 s (20 atoms, 96 k-points, spin-polarised, light settings) on 4 vCPUs, summing to 2.4 min.", "r²SCAN single point, 3 runs (10 atoms, 180 k-points, spin-polarised, light settings): 8 to 14 s each on 16 vCPUs, summing to 31 s.", "r²SCAN single point, 2 runs: 3 s (10 atoms, 450 k-points) and 3 s (20 atoms, 96 k-points, spin-polarised, light settings) on one H100 GPU.", "r²SCAN relaxation, 2 runs (10 atoms, 216 k-points, spin-polarised, 6 steps): 41 to 88 s each on 4 vCPUs.", "r²SCAN single point with band energies (10 atoms, 252 k-points, bands at 138 k-points): 9 s on 16 vCPUs (AMD EPYC).", "r²SCAN single point with density of states (10 atoms, 108 k-points, 864-point k-mesh for the density of states): 36 s on 4 vCPUs (AMD EPYC 7R43).", "r²SCAN+SOC single point with density of states (10 atoms, 108 k-points, 864-point k-mesh for the density of states): 18 s on 16 vCPUs (Intel Xeon).", "Together these used 36 vCPU-minutes and 6 s of an H100."]}}